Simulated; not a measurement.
{"material": "amorphous Hf₉₀Al₁₀ oxynitride with 50% N", "nominal_atomic_percent": {"Al": 3.91, "Hf": 35.16, "N": 30.47, "O": 30.47}, "how_its_cells_were_made": "The learned potential PET-MAD-S 1.6 cooled 6 melts of about 98 atoms (starting temperature 4300 to 4500 K) at 95 to 99 K/ps, with its pressure corrected to DFT's, to 45% of their starting temperature, and then to 300 K in a few ps. VASP, in r²SCAN+rVV10 without spin, then relaxed each glass's atoms and volume at 0 K. Springs kept the hot anions from pairing. So fast a quench leaves more disorder than a real glass has, and the composition may really crystallise or unmix.", "cells": 6, "density": {"method": "The volume that VASP's r²SCAN+rVV10 gave after the learned potential's quench.", "known_error": "It was 4% from the measured density (root mean square) in 45 oxide glasses and dense films.", "g_per_cm3": 9.51}, "thermal_conductivity": {"method": "Calculated by the harmonic theory of Allen and Feldman, in r²SCAN+rVV10 without spin, by our plane-wave PAW DFT code. That relaxed each cell's atoms again at its volume, to 0.003 eV/Å, and found its force constants by perturbation theory, at 500 eV and Γ. They were interpolated to 4×4×4 wavevectors, with the long-ranged forces of the Born charges. A mode's diffusivity sums its couplings to the others by the heat flux, and we gave that sum's delta function a Gaussian's standard deviation of 1.1 to 1.2 meV, which is four spacings of the lower half of the modes. The modes have Bose–Einstein statistics, and the structure is frozen at every temperature. Anharmonicity, the long free paths of sound waves, any electrons' heat and a film's interfaces are left out.", "known_error": "It usually reads low, and it failed its check on films. For about 55 bulk oxide glasses at room temperature, it gave a median 0.8 of the measured value, and 0.65 to 1.1 for eight in ten. About a quarter of those were measured as diffusivities, which we multiplied by our own heat capacities. For 19 oxide and nitride films the median was 0.8 too, but that range was 0.5 to 1.6, and it predicted the changes between one laboratory's films no better than assuming none. In–Zn and In–Ga–Zn oxides read 0.45 to 0.75, and no oxide of Hf or Zr could be checked. Other temperatures are nearly unchecked, and the cold values can be much lower still, as Si₃N₄'s was at 100 K.", "numerical_tests": "In tests on three to fourteen oxide cells each, other k-points, a higher cutoff or HSE06 moved the value at 300 K by under 2%. Twice the atoms moved Al₂O₃'s by 2%, and SiO₂'s by −1 ± 8%. VASP's force constants, with our own sum, agreed within 3% in two cells.", "at_300_k_w_per_m_k": 0.793, "its_standard_error_over_the_cells": 0.008, "by_cell_at_300_k_w_per_m_k": {"1": 0.803, "2": 0.768, "3": 0.803, "4": 0.784, "5": 0.781, "6": 0.819}, "thermal_diffusivity_at_300_k_mm2_per_s": 0.327, "by_temperature_w_per_m_k": {"100 K": 0.392, "150 K": 0.532, "200 K": 0.645, "250 K": 0.73, "300 K": 0.793, "400 K": 0.874, "500 K": 0.92, "600 K": 0.948}}, "minimum_thermal_conductivity": {"method": "Cahill and Pohl's formula, for comparison, with the speeds of sound from Voigt's averages of VASP's r²SCAN+rVV10 elastic constants. For those a learned potential proposed how the ions follow a strain.", "known_error": "For about 75 oxides and nitrides, the value at 300 K was a median 1.0 times the measured one, and 0.7 to 1.6 for eight in ten. Such cells' Young's moduli average about a fifth under the measured ones, so the speeds are probably a tenth low.", "longitudinal_and_transverse_speeds_km_per_s": [4.92, 2.58], "at_300_k_w_per_m_k": 0.92, "at_high_temperature_w_per_m_k": 1.0}, "thermodynamics": {"method": "Our harmonic sums over the same r²SCAN+rVV10 modes of our DFT code, at constant volume.", "known_error": "They weren't checked against measurements. They leave out anharmonicity, expansion, the glass transition and the configurational entropy.", "heat_capacity_j_per_g_k": {"100 K": 0.11, "150 K": 0.16, "200 K": 0.201, "250 K": 0.232, "300 K": 0.255, "400 K": 0.285, "500 K": 0.303, "600 K": 0.314}, "vibrational_entropy_at_300_k_j_per_k_and_mole_of_atoms": 20.2, "zero_point_energy_mev_per_atom": 69.6}, "vibrations": {"method": "Our sums over the same harmonic r²SCAN+rVV10 modes and Allen–Feldman diffusivities of our DFT code, with the cells pooled. A participation ratio is 1 where all atoms share a mode's energy equally.", "known_error": "They weren't checked against measurements. In four cells of various glasses, VASP's wavenumbers agreed within about 5 cm⁻¹ (root mean square). So small a cell describes the lowest band poorly, and overstates a localised mode's participation ratio.", "columns": ["per cent of the modes", "their mean diffusivity in mm²/s", "per cent of the conductivity at 300 K", "their mean participation ratio at Γ", "per cent of the infrared intensity at Γ, by the Born charges of every cell"], "by_wavenumber_per_cm": {"0 to 50": [1.8, 0.815, 6.0, 0.17, 0.1], "50 to 100": [8.8, 0.443, 15.8, 0.24, 0.8], "100 to 150": [11.5, 0.366, 16.8, 0.25, 1.3], "150 to 200": [9.0, 0.318, 11.1, 0.29, 2.5], "200 to 250": [7.3, 0.22, 6.0, 0.3, 5.4], "250 to 300": [5.4, 0.224, 4.3, 0.26, 9.6], "300 to 350": [5.5, 0.278, 5.2, 0.27, 12.6], "350 to 400": [6.0, 0.317, 6.0, 0.29, 12.6], "400 to 450": [6.4, 0.329, 6.1, 0.29, 12.1], "450 to 500": [6.8, 0.312, 5.7, 0.3, 10.7], "500 to 550": [6.7, 0.29, 4.8, 0.29, 9.8], "550 to 600": [5.6, 0.294, 3.7, 0.28, 7.7], "600 to 650": [4.4, 0.292, 2.7, 0.26, 4.4], "650 to 700": [3.9, 0.307, 2.2, 0.27, 3.1], "700 to 750": [4.0, 0.303, 2.0, 0.23, 2.7], "750 to 800": [3.3, 0.227, 1.1, 0.17, 2.0], "800 to 850": [2.3, 0.15, 0.5, 0.11, 1.6], "850 to 900": [1.0, 0.073, 0.1, 0.05, 0.8], "900 to 950": [0.2, 0.016, 0.0, 0.03, 0.2]}}, "dielectric_response": {"method": "Perturbation theory in r²SCAN+rVV10 by our DFT code, on a shifted 2×2×2 mesh, with the ions' part from the harmonic modes at Γ. One soft mode can dominate that part in a cell, so these are medians over every cell.", "known_error": "These weren't themselves checked against measurements. In 356 oxide cells both constants were a median 2% above those of a method in VASP, whose static constant erred by about 25% against measured oxides. That one was 1.6 to 1.8 times too high for five of nine films with much La or Zr, and only 0.4 to 0.6 of the four highest measured constants, those of Nb₂O₅, SrTa₂O₆, LaLuO₃ and a bismuth borate.", "electronic_dielectric_constant": 5.84, "static_dielectric_constant": 25.1, "mean_born_charges_e": {"Al": 2.96, "Hf": 4.85, "N": -3.31, "O": -2.67}}, "run_times": ["r²SCAN+rVV10 relaxation, perturbation theory with a field and Allen–Feldman sums in our DFT code, 6 runs (95 to 100 atoms): 829 to 1,170 s each on 16 vCPUs (AMD EPYC)."]}